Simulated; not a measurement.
{"material": "amorphous SiO₂/largely crystalline HfO₂ with an oxide layer of 75% Ge and 25% Nb", "family": "dipole layers between amorphous silica and largely crystalline hafnia", "design": {"dopant": "Nb", "codopant": "Ge", "share": 75}, "added_cations_1e14_per_cm2": {"Ge": 5.44, "Nb": 1.81}, "method": "Learned potentials made this structure. NEP89 quenched the two films, and PET-MAD relaxed them, and then, with every mass set to 25 u, melted the middle of the stack at 5000 K, held it at 3200 K for 4.5 ps, cooled it to 1400 K in 9 ps and then to 100 K, and relaxed it. r²SCAN at 500 eV (PAW, Γ point, dipole correction) then relaxed it for up to 12 steps, towards 0.12 eV/Å. Atoms tagged 0 stayed where the potentials put them, and those tagged 2 moved as one body. The undoped stacks' and crystalline oxides' values were calculated beforehand in the DFT code, with the same PAW files. A threshold shift is the vacuum step of a blank, which is the same stack with a layer of HfO₂, less this stack's.", "check_against_measurements": "This method missed its check: for six elements, differences between mean shifts were 0.32 V off, where 0.25 was allowed and predicting no change gives 0.44. That supports a large change's direction, and not its size. The other quantities are unchecked. No measured shift was compared for Ge. No measured shift was compared for Nb.", "limits": "There is no silicon channel, gate metal or fixed charge, and the layer was put at the interface by hand. The potentials have no explicit long-range electrostatics. PET-MAD's energies favour large dipoles more than r²SCAN's do, so it probably exaggerates differences between layers. The slab's free faces can set its gap. The melt's height is fixed by an assumed volume for each oxide, which the added thickness mostly repeats.", "note": "This is one small glass. Its step scatters from glass to glass by 0.6 to 1.2 V, depending on the layer, so only the mean of many is a prediction. A state's shares are as the DFT code divides it among the atoms, and another division would give other shares.", "zero_of_the_shifts": "The blank only adds HfO₂ to HfO₂, which should shift nothing, yet its vacuum step lies 0.26 ± 0.05 V from that of the stack with no layer, for an unknown cause. So the zero of these shifts is unsure by about that much, and those from the blank were mostly more negative than the measured ones. This layer's mean shift is negative from the blank and positive from the stack with no layer, so the calculation doesn't show which way it moves a threshold.", "threshold_shift_of_all_cells_V": {"mean": -0.084, "standard_error": 0.078, "cells": 128, "mean_from_the_stack_with_no_layer": 0.18}, "r2SCAN": {"vacuum_step_hafnia_less_silica_eV": -1.281, "slab_gap_eV": 3.42, "highest_filled_state_shares": {"O": 0.96, "Si": 0.0, "Hf": 0.04, "Ge": 0.0, "Nb": 0.0}, "lowest_empty_state_shares": {"O": 0.31, "Si": 0.03, "Hf": 0.04, "Ge": 0.01, "Nb": 0.61}, "threshold_shift_V": -0.337, "largest_force_left_eV_per_angstrom": 0.104, "dopants": {"Ge": {"effective_coordination_number": 4.11, "oxygen_bond_angstrom": 1.773, "share_of_its_oxygens_on_Si": 0.43, "share_of_its_oxygens_on_Hf": 0.48}, "Nb": {"effective_coordination_number": 5.51, "oxygen_bond_angstrom": 1.99, "share_of_its_oxygens_on_Si": 0.38, "share_of_its_oxygens_on_Hf": 0.69}}, "Si_O_Si_bridges": 39, "oxygens_on_one_Si": 18, "O_O_bonds": 0}, "structure_from_the_learned_potentials": {"cell_angstrom": [10.5, 10.5, 30.0], "elements": "O O O O O O Si Si O Si Si O Si Si O O O Si O O O O O Si O Si O O O O O O Si O O Si Si Si O Si O O O O Si O O O Si O O Si Si Si O Si O O O Si O Si O O O Si O O O Si O O O Hf O Hf O O Hf O O O O O Hf Hf O O O O O O Hf O Hf O O O O Hf O O O O O O Hf Hf Hf Hf O O Hf O O O Hf Hf O O O Hf O O O Hf Hf Hf O Hf O O O Hf Hf O O Hf O O O O O Hf O O O O Ge O O Nb O Ge Nb O O O O Ge Ge O Ge O O O O O Ge", "tags": "0100101101011100000011111000011001011101100101010000111000100011111111112112211222121222121121121111222111121211222221222121222221211211121121111111111111111111111111111", "positions_angstrom": [[6.141, 8.973, 7.747], [1.15, 7.601, 10.115], [9.391, 1.949, 9.507], [10.166, 5.298, 6.701], [2.822, 9.394, 11.912], [6.963, 2.756, 8.86], [8.356, 3.203, 9.596], [9.196, 2.391, 17.187], [1.742, 6.793, 5.929], [4.274, 9.386, 11.151], [8.683, 5.002, 7.307], [9.044, 0.898, 11.596], [8.285, 2.204, 12.247], [8.419, 3.807, 14.768], [5.403, 3.307, 6.902], [3.148, 7.397, 8.106], [1.824, 9.548, 8.43], [3.17, 6.574, 6.701], [3.683, 3.306, 8.88], [4.172, 9.455, 9.497], [5.14, 8.288, 12.002], [6.794, 1.759, 12.64], [7.399, 7.348, 13.261], [3.089, 3.696, 10.364], [3.628, 6.695, 10.6], [0.199, 6.823, 6.452], [8.494, 9.266, 7.023], [4.538, 7.1, 5.973], [6.724, 8.22, 5.452], [1.119, 10.225, 15.148], [1.303, 6.308, 12.206], [7.877, 6.436, 7.086], [0.592, 8.653, 9.017], [8.936, 2.807, 13.599], [10.077, 9.801, 9.501], [9.051, 0.45, 10.007], [2.014, 6.379, 10.722], [6.269, 0.239, 12.702], [7.638, 0.006, 9.262], [6.021, 7.015, 12.472], [3.846, 9.192, 14.926], [3.407, 5.007, 6.953], [8.854, 4.558, 8.881], [1.933, 4.853, 10.143], [5.357, 8.448, 6.39], [7.165, 4.75, 14.425], [4.016, 9.436, 6.732], [1.126, 0.871, 12.779], [8.147, 7.855, 6.241], [7.968, 3.675, 6.622], [6.979, 1.038, 6.914], [7.304, 10.127, 7.735], [2.144, 2.15, 12.935], [4.94, 5.69, 10.344], [4.966, 10.387, 19.072], [4.506, 4.257, 7.869], [0.11, 7.644, 7.854], [5.345, 5.358, 8.782], [4.654, 0.822, 16.381], [3.329, 9.028, 8.181], [9.567, 7.525, 5.473], [6.842, 2.643, 7.25], [8.171, 3.427, 11.182], [1.729, 10.464, 18.898], [3.338, 1.227, 13.687], [5.165, 10.004, 15.581], [4.412, 4.332, 11.063], [8.11, 2.979, 16.136], [6.271, 6.248, 11.05], [0.58, 7.436, 13.107], [5.074, 0.224, 11.604], [2.522, 2.612, 11.42], [10.334, 3.589, 24.546], [6.734, 9.234, 19.459], [10.037, 7.817, 20.429], [10.332, 10.28, 23.021], [5.083, 9.161, 22.733], [6.788, 5.172, 20.842], [5.137, 6.498, 20.368], [5.082, 6.439, 22.534], [5.083, 3.91, 22.724], [6.831, 3.59, 24.544], [8.793, 9.596, 14.716], [8.582, 9.165, 22.728], [4.927, 1.46, 20.369], [6.832, 5.028, 23.014], [10.335, 6.396, 24.486], [10.33, 1.146, 24.498], [6.758, 2.524, 20.559], [1.582, 9.16, 22.729], [3.505, 7.852, 20.525], [3.416, 5.388, 20.845], [1.582, 7.687, 24.118], [3.302, 0.014, 20.927], [3.002, 7.292, 15.618], [8.583, 3.915, 22.732], [6.108, 9.054, 16.528], [8.312, 2.358, 18.564], [10.35, 5.271, 20.906], [8.572, 1.278, 20.388], [5.09, 1.189, 22.537], [8.582, 6.442, 22.531], [3.33, 8.836, 24.548], [1.032, 6.24, 16.214], [6.769, 7.794, 20.89], [10.474, 2.597, 20.106], [1.611, 4.136, 15.765], [1.582, 2.441, 24.122], [8.494, 6.594, 20.394], [5.082, 7.689, 24.121], [3.256, 2.488, 20.224], [9.74, 0.971, 16.718], [10.335, 5.026, 23.015], [3.333, 6.393, 24.49], [1.587, 6.437, 22.532], [10.331, 8.837, 24.545], [3.332, 10.274, 23.02], [10.45, 9.255, 19.092], [6.832, 6.396, 24.489], [6.833, 8.838, 24.546], [8.584, 1.194, 22.537], [1.701, 1.321, 20.439], [1.584, 3.908, 22.728], [8.756, 4.931, 19.031], [3.334, 3.587, 24.545], [3.334, 5.026, 23.015], [8.582, 7.692, 24.116], [5.084, 2.442, 24.119], [3.335, 1.145, 24.489], [6.906, 3.897, 19.112], [1.579, 1.187, 22.54], [8.529, 10.24, 19.082], [5.133, 6.524, 15.893], [6.833, 10.28, 23.022], [6.558, 7.168, 17.208], [3.106, 5.318, 15.207], [5.932, 5.566, 18.492], [8.583, 2.442, 24.123], [1.822, 8.006, 14.023], [1.584, 8.014, 19.153], [6.837, 1.147, 24.497], [8.254, 6.556, 16.347], [5.205, 3.501, 15.521], [1.673, 6.437, 20.407], [10.12, 8.555, 12.357], [7.433, 9.694, 12.247], [5.227, 7.926, 18.8], [6.855, 0.088, 20.942], [4.472, 2.515, 16.791], [3.193, 8.3, 17.32], [9.836, 4.596, 15.158], [2.297, 10.116, 13.646], [9.897, 7.011, 14.139], [8.528, 8.722, 13.206], [3.334, 9.041, 19.057], [5.341, 2.703, 18.342], [2.785, 2.958, 16.826], [1.641, 3.258, 13.98], [1.334, 5.144, 18.9], [10.054, 9.972, 15.869], [5.408, 5.095, 14.825], [10.192, 8.795, 17.127], [9.831, 6.31, 15.736], [5.058, 6.02, 13.358], [7.916, 7.707, 18.687], [5.955, 10.429, 14.247], [10.347, 0.123, 20.835], [10.456, 3.411, 17.474], [10.424, 4.189, 19.259]]}, "structure_after_r2SCAN": {"cell_angstrom": [10.5, 10.5, 30.0], "elements": "O O O O O O Si Si O Si Si O Si Si O O O Si O O O O O Si O Si O O O O O O Si O O Si Si Si O Si O O O O Si O O O Si O O Si Si Si O Si O O O Si O Si O O O Si O O O Si O O O Hf O Hf O O Hf O O O O O Hf Hf O O O O O O Hf O Hf O O O O Hf O O O O O O Hf Hf Hf Hf O O Hf O O O Hf Hf O O O Hf O O O Hf Hf Hf O Hf O O O Hf Hf O O Hf O O O O O Hf O O O O Ge O O Nb O Ge Nb O O O O Ge Ge O Ge O O O O O Ge", "tags": "0100101101011100000011111000011001011101100101010000111000100011111111112112211222121222121121121111222111121211222221222121222221211211121121111111111111111111111111111", "positions_angstrom": [[6.141, 8.973, 7.747], [1.157, 7.591, 10.102], [9.391, 1.949, 9.507], [10.166, 5.298, 6.701], [2.809, 9.365, 11.867], [6.963, 2.756, 8.86], [8.355, 3.202, 9.594], [9.142, 2.3, 17.104], [1.742, 6.793, 5.929], [4.268, 9.381, 11.137], [8.683, 5.002, 7.307], [9.061, 0.891, 11.591], [8.293, 2.192, 12.236], [8.416, 3.796, 14.722], [5.403, 3.307, 6.902], [3.148, 7.397, 8.106], [1.824, 9.548, 8.43], [3.17, 6.574, 6.701], [3.683, 3.306, 8.88], [4.172, 9.455, 9.497], [5.122, 8.281, 11.991], [6.81, 1.731, 12.636], [7.372, 7.347, 13.236], [3.089, 3.675, 10.357], [3.613, 6.67, 10.598], [0.199, 6.823, 6.452], [8.494, 9.266, 7.023], [4.538, 7.1, 5.973], [6.724, 8.22, 5.452], [1.093, 10.149, 15.103], [1.253, 6.255, 12.168], [7.877, 6.436, 7.086], [0.592, 8.653, 9.017], [8.96, 2.792, 13.572], [10.077, 9.801, 9.501], [9.051, 0.447, 10.003], [2.0, 6.352, 10.705], [6.274, 0.213, 12.651], [7.638, 0.006, 9.262], [6.004, 7.006, 12.44], [3.843, 9.122, 14.836], [3.407, 5.007, 6.953], [8.854, 4.558, 8.881], [1.929, 4.827, 10.128], [5.357, 8.448, 6.39], [7.147, 4.71, 14.356], [4.016, 9.436, 6.732], [1.13, 0.822, 12.743], [8.147, 7.855, 6.241], [7.968, 3.675, 6.622], [6.979, 1.038, 6.914], [7.304, 10.127, 7.735], [2.15, 2.096, 12.89], [4.928, 5.676, 10.341], [4.891, 10.272, 18.968], [4.506, 4.257, 7.869], [0.11, 7.644, 7.854], [5.345, 5.358, 8.782], [4.633, 0.729, 16.292], [3.329, 9.028, 8.181], [9.567, 7.525, 5.473], [6.842, 2.643, 7.25], [8.159, 3.417, 11.176], [1.648, 10.341, 18.781], [3.328, 1.182, 13.648], [5.16, 9.918, 15.499], [4.409, 4.315, 11.061], [8.08, 2.944, 16.068], [6.265, 6.249, 11.019], [0.537, 7.393, 13.055], [5.066, 0.224, 11.573], [2.528, 2.564, 11.378], [10.26, 3.464, 24.427], [6.666, 9.12, 19.354], [9.993, 7.673, 20.326], [10.258, 10.155, 22.902], [5.009, 9.036, 22.615], [6.716, 5.05, 20.728], [5.073, 6.375, 20.246], [5.008, 6.314, 22.416], [5.009, 3.785, 22.606], [6.757, 3.465, 24.425], [8.762, 9.602, 14.609], [8.508, 9.04, 22.609], [4.861, 1.342, 20.265], [6.759, 4.903, 22.896], [10.261, 6.271, 24.367], [10.256, 1.021, 24.379], [6.688, 2.406, 20.453], [1.508, 9.035, 22.61], [3.443, 7.742, 20.417], [3.348, 5.28, 20.724], [1.508, 7.562, 23.999], [3.219, -0.119, 20.807], [2.987, 7.216, 15.514], [8.51, 3.79, 22.613], [6.081, 8.959, 16.455], [8.243, 2.229, 18.466], [10.284, 5.138, 20.794], [8.504, 1.156, 20.274], [5.016, 1.064, 22.418], [8.509, 6.317, 22.413], [3.256, 8.711, 24.429], [1.051, 6.2, 16.156], [6.696, 7.674, 20.781], [10.398, 2.471, 20.014], [1.594, 4.085, 15.677], [1.509, 2.316, 24.004], [8.427, 6.468, 20.284], [5.008, 7.564, 24.002], [3.187, 2.356, 20.119], [9.678, 0.879, 16.636], [10.261, 4.901, 22.896], [3.259, 6.268, 24.371], [1.513, 6.312, 22.413], [10.257, 8.712, 24.426], [3.259, 10.149, 22.901], [10.382, 9.121, 18.996], [6.758, 6.271, 24.37], [6.759, 8.713, 24.428], [8.51, 1.069, 22.418], [1.628, 1.196, 20.324], [1.511, 3.783, 22.609], [8.692, 4.8, 18.928], [3.26, 3.462, 24.426], [3.26, 4.901, 22.896], [8.508, 7.567, 23.998], [5.01, 2.317, 24.0], [3.261, 1.02, 24.37], [6.841, 3.775, 19.003], [1.505, 1.062, 22.421], [8.464, 10.12, 18.976], [5.106, 6.419, 15.819], [6.759, 10.155, 22.903], [6.526, 7.06, 17.117], [3.093, 5.236, 15.099], [5.893, 5.458, 18.384], [8.509, 2.317, 24.004], [1.798, 7.963, 13.943], [1.522, 7.89, 19.024], [6.763, 1.022, 24.378], [8.242, 6.455, 16.292], [5.189, 3.404, 15.398], [1.601, 6.323, 20.288], [10.085, 8.502, 12.292], [7.427, 9.675, 12.136], [5.163, 7.811, 18.692], [6.777, -0.027, 20.826], [4.437, 2.425, 16.664], [3.153, 8.217, 17.207], [9.833, 4.577, 15.117], [2.279, 10.058, 13.604], [9.881, 6.996, 14.12], [8.498, 8.709, 13.123], [3.27, 8.93, 18.958], [5.283, 2.604, 18.222], [2.756, 2.871, 16.7], [1.614, 3.213, 13.907], [1.273, 5.031, 18.795], [10.014, 9.897, 15.784], [5.38, 5.013, 14.733], [10.117, 8.672, 17.003], [9.84, 6.289, 15.714], [5.04, 5.992, 13.298], [7.872, 7.592, 18.608], [5.978, 10.347, 14.184], [10.283, -0.018, 20.717], [10.411, 3.292, 17.411], [10.363, 4.067, 19.163]]}, "run_times": ["melt and quench of 2 cells with the learned potential PET-MAD, 64 runs (169 atoms): 3,325 to 6,371 s each on 4 vCPUs (AMD EPYC, Intel Xeon).", "r²SCAN relaxation, 128 runs (169 atoms): 109 to 1,990 s each on 16 vCPUs (AMD EPYC, Intel Xeon).", "HSE06 single point, 4 runs (169 atoms): 419 to 728 s each on 16 vCPUs (AMD EPYC, Intel Xeon)."]}